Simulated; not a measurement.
{"material": "amorphous SiO₂/largely crystalline HfO₂ with an oxide layer of 75% Mg and 25% Ge", "family": "dipole layers between amorphous silica and largely crystalline hafnia", "design": {"dopant": "Ge", "codopant": "Mg", "share": 75}, "added_cations_1e14_per_cm2": {"Ge": 1.81, "Mg": 5.44}, "method": "Learned potentials made this structure. NEP89 quenched the two films, and PET-MAD relaxed them, and then, with every mass set to 25 u, melted the middle of the stack at 5000 K, held it at 3200 K for 4.5 ps, cooled it to 1400 K in 9 ps and then to 100 K, and relaxed it. r²SCAN in our DFT code at 500 eV (PAW, Γ point, dipole correction) then relaxed it for up to 12 steps, towards 0.12 eV/Å. Atoms tagged 0 stayed where the potentials put them, and those tagged 2 moved as one body. The undoped stacks' and crystalline oxides' values were calculated beforehand in our DFT code, with the same PAW files. A threshold shift is the vacuum step of a blank, which is the same stack with a layer of HfO₂, less this stack's.", "check_against_measurements": {"summary": "This method missed its check against measured shifts twice. At first, against the stack with no layer, only three of La, Al, Y, Mg and Sc had the right sign, where four were asked. The blank was brought in after that, and Ti, Ta, Sr and three lanthanides were tried, the last with Y standing in for them in the melt. Differences between layers were then 0.32 V off (root mean square), where 0.25 was allowed and predicting no change gives 0.44. Against the blank, ten of the 11 shifts were too negative, and two of the three measured as positive weren't reproduced. The most negative shift was about twice the largest reported for it, and for the four new elements with negative measured shifts, differences were no better than predicting none. So the check supports a large change's direction, and not its size. Most measured doses are unknown, and two values are inferred from abstracts. The other elements, and the gap, thickness and energy, are unchecked.", "properties": {"threshold shift": {"bar": "missed, with differences between layers 0.32 V off, where 0.25 was allowed and predicting no change gives 0.44, and two of three measured positive shifts not reproduced", "least_change_taken_as_resolved": "0.75 V"}}}, "limits": "There is no silicon channel, gate metal or fixed charge, and the layer was put at the interface by hand. The potentials have no explicit long-range electrostatics. PET-MAD's energies favour large dipoles more than r²SCAN's do, so it probably exaggerates differences between layers. The slab's free faces can set its gap. The melt's height is fixed by an assumed volume for each oxide, which the added thickness mostly repeats.", "zero_of_the_shifts": "The blank only adds HfO₂ to HfO₂, which should shift nothing, yet its vacuum step lies 0.26 ± 0.05 V from that of the stack with no layer, for an unknown cause. So the zero of these shifts is unsure by about that much, and those from the blank were mostly more negative than the measured ones.", "cells": 127, "threshold_shift_V": {"mean": -0.305, "standard_error": 0.086}, "added_thickness_angstrom": {"mean": 1.769, "standard_error": 0.022}, "slab_gap_r2SCAN_plus_HSE06_opening_eV": {"mean": 4.777, "standard_error": 0.05}, "energy_per_cation_from_crystalline_oxide_eV": {"mean": 0.135, "standard_error": 0.029}, "single_cells_shifts_V": [-0.24, -1.84, 0.5, 0.8, -0.05, 0.47, -0.98, 0.18, -0.6, 0.38, -0.05, -0.51, -0.85, 0.59, -0.7, 0.29, -0.25, 1.01, 0.73, -1.64, -0.16, 0.36, 1.07, -0.81, 1.79, 0.98, -1.83, -1.68, 0.96, -0.06, 0.13, -0.22, 0.55, -0.5, 0.02, -0.86, -1.9, -0.23, 0.76, -0.4, -0.67, 0.0, 0.09, -2.04, -0.44, 0.99, 0.42, 1.41, 1.38, -0.2, 0.64, -0.14, 0.9, -0.81, -0.85, -2.15, 0.01, -1.76, -1.05, -0.6, 0.95, -1.14, -0.81, -1.79, 0.05, 0.26, 0.17, -1.03, -0.35, 0.12, 1.95, 0.69, -0.21, -0.13, -2.19, -0.87, -0.51, 0.54, -0.87, 0.08, -1.26, 0.16, 0.26, -1.0, -0.23, -0.83, -0.88, -1.16, -1.5, -2.68, -0.77, -0.92, 0.67, -1.48, -1.25, -0.67, -1.63, -0.9, -0.96, -0.46, -1.88, 0.75, -0.68, 1.14, -0.8, -0.05, -2.22, 1.4, -0.72, -0.05, -0.04, -2.64, -1.86, 0.09, -0.93, -0.17, 0.59, -0.61, 0.21, -0.16, -0.96, 0.44, -0.26, -0.7, 1.87, 1.73, -0.01], "report": "Means over 127 cells, each ± its standard error. Of its oxygens, 29% also bind Si and 60% Hf. Its depths have a standard deviation of 1.8 Å.\nMg: effective coordination number 4.1, with Mg–O bonds of 2.02 Å. Of its oxygens, 49% also bind Si and 59% Hf. Its depths have a standard deviation of 2.1 Å.\nAgainst the stack with no layer, Si–O–Si bridges change by −2.4 ± 0.2 a cell, and oxygens on just one Si by +5.0 ± 0.4. Against the blank, whose HfO₂ itself opens about two bridges, they change by −0.4 ± 0.2 and +0.9 ± 0.4.\nThickness added to the stack with no layer: +1.77 ± 0.02 Å. The melt was held 1.78 Å taller, by an assumed 24.5 Å³ for each added cation with its oxygen, so this thickness mostly repeats an input.\nGap of the whole slab: 4.78 ± 0.05 eV, against 5.09 in the blank. It is r²SCAN's mean of 3.71 eV, plus the 1.07 eV that HSE06 adds in 3 of the cells.\nIn r²SCAN the highest filled state lies 95% on O, with 24% in the two unmelted outer layers. In r²SCAN the lowest empty state lies 50% on O, 34% on Hf, 6% on Si, 5% on Ge, with 50% in the two unmelted outer layers. A state's shares are as our DFT code divides it among the atoms, and another division would give other shares.\nEnergy to take in a cation from GeO₂ (space group 136, relaxed in r²SCAN in VASP) and MgO (space group 225, relaxed in r²SCAN in VASP): +0.13 ± 0.03 eV. It includes what the fast quench leaves in the glass.\nr²SCAN's root mean square force on the melted atoms was 0.20 eV/Å before it relaxed them. The largest force left in a cell has a median of 0.10 eV/Å, and is at most 1.43.", "run_times": ["melt and quench of 2 cells with the learned potential PET-MAD, 64 runs (162 atoms): 1,965 to 5,062 s each on 4 vCPUs (AMD EPYC, Intel Xeon).", "r²SCAN relaxation in our DFT code, 128 runs (162 atoms): 95 to 1,274 s each on 16 vCPUs (AMD EPYC, Intel Xeon).", "HSE06 single point in our DFT code, 3 runs (162 atoms): 422 to 584 s each on 16 vCPUs (AMD EPYC)."]}